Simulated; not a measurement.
{"formula": "BN", "space_group": "P6_3mc", "property": "point defect", "of": {"defect": "N vacancy"}, "method": {"name": "HSE06 supercell at one k-point, with the atoms held where r²SCAN left them after a search in PBEsol, and corrected for its size", "program": "VASP 6.6.1, with our DFT code for the band gap and the permittivities, and pydefect 0.10.1 for the correction", "known_error": "Seven anion vacancies' levels were 0.5 eV from measured ones on average."}, "notes": ["Charges from +3 to −3 were calculated, in a supercell of 128 atoms whose images lie 9.8 Å apart. There, at one mean-value k-point, away from Γ, VASP relaxed 20 defect structures with PBEsol, and then, with r²SCAN, the best at each charge that the defect held. A relaxation stops, often at its first step in the second functional, once it is predicted to gain under 4 meV more in the first or 8 meV in the second, and that gain is counted. One that runs out of steps may have up to 50 meV left. The size correction (after Kumagai and Oba) uses a static permittivity of 6.7 to 7.2 by axis.", "The remaining notes are on the crystal's structure and ground state.", "The gap in r²SCAN is typically 20 to 30% too narrow, by our tests."], "caution": "Some of these results are doubtful; see the notes after them.", "values": {"host_band_gap_eV": 6.53, "stable_charges": [3, 2, 1, -3], "further_charges_may_be_stable": true, "transition_levels": [{"charges": "+3/+2", "above_valence_band_eV": 0.38, "below_conduction_band_eV": 6.16}, {"charges": "+2/+1", "above_valence_band_eV": 0.48, "below_conduction_band_eV": 6.06}, {"charges": "+1/-3", "above_valence_band_eV": 4.28, "below_conduction_band_eV": 2.26}]}, "structure": {"cell": {"a": 2.544, "c": 4.208}, "sites": [["B", "2b", "1/3", "2/3", 0], ["N", "2b", "1/3", "2/3", 0.3746]], "relaxed_in": "r²SCAN", "starting_structure": "a calculated one from the Materials Project"}, "ground_state": {"method": "r²SCAN", "program": "our DFT code", "energy_above_hull_meV_per_atom": 78, "magnetic_order": "none"}, "notes_on_the_results": {"notes": ["VASP then ran HSE06 on seven of the defect's structures and on the perfect cell, with the atoms held. Those are the states that were stable in r²SCAN or might become so, and the hybrid hasn't tested any other charge. The valence-band top is the perfect cell's highest level, moved by r²SCAN's step from its k-point to the true top, and the gap of 6.5 eV is HSE06's by our DFT code.", "As the Fermi level rises through the gap, the defect's charge goes from +3 to +2, then +1, then −3. (+3/+2) lies 0.38 eV above the valence-band top and 6.16 eV below the conduction-band bottom. (+2/+1) lies 0.48 eV above the valence-band top and 6.06 eV below the conduction-band bottom. (+1/−3) lies 4.28 eV above the valence-band top and 2.26 eV below the conduction-band bottom. It takes more than one electron at once (negative U), and there the charge 0 lies 0.11 eV higher, −1 lies 0.38 eV higher and −2 lies 0.41 eV higher.", "Counting from the valence-band top, the study from r²SCAN's energies, in the same gap, has (+3/+2) at 0.41 eV; (+2/+1) at 0.62 eV; (+1/−3) at 4.30 eV.", "At a charge of +3, its 4 nearest B (at first 1.56 Å away) move about 0.35 Å outwards. At a charge of +2, with one unpaired electron and 58% of the atoms' spin on four B, its 4 nearest B (at first 1.56 Å away) move about 0.25 Å outwards. At a charge of +1, its 4 nearest B (at first 1.56 Å away) move about 0.1 Å outwards. At a charge of −3, one B atom nearby moves 1.5 Å, into the empty site, and then has 3 B at 1.61 Å.", "At a charge of −3 it has in effect become B on N's site beside a vacancy of B. No barrier to that change was calculated, so a plain vacancy may persist, with other levels. Only the nearest neighbours are listed, so longer bonds may be left out.", "The study in r²SCAN has these doubts, which the hybrid hasn't tested. With the Fermi level at the conduction-band bottom, B on N's site and a distant vacancy of B together cost 3.2 eV less, so there this vacancy may turn into such a pair.", "The charge +2 is stable by only 0.05 eV, which is within this method's error, so it may not be stable at all. HSE06 often makes so wide a gap too narrow, by a few tenths of an eV or, in the widest, by over 2 eV, so levels may lie further from one edge or both than is given, and one just inside the true gap may be missed.", "The remaining notes are on the crystal's structure and ground state.", "The crystal lies 78 meV per atom above another structure of this formula, a measured one (COD 9008997) in space group P6_3/mmc, whose strongest bonds, judged by their lengths, form layers."]}, "run_times": {"this_property": ["Our DFT code, r²SCAN single point (4 atoms, 486 k-points): 4 s on 4 vCPUs (AMD EPYC).", "Our DFT code, HSE06 single point with band energies, 2 runs (4 atoms, 320 k-points, bands at 1 k-point): 5 to 6 s each on 16 vCPUs (AMD EPYC).", "Our DFT code, r²SCAN single point with band energies (4 atoms, 1,008 k-points, bands at 4 k-points): 5 s on 4 vCPUs (AMD EPYC).", "Our DFT code, r²SCAN DFPT Γ-point phonons, permittivity and Born charges with their ground state (4 atoms, 486 k-points, further k-points of its own for the field's response): 9 s on 4 vCPUs (AMD EPYC).", "pydefect, finite-size charge corrections, 29 runs: 2 to 3 s each on 4 vCPUs (AMD EPYC), summing to 72 s.", "Its runs, timed or not, include those on the perfect crystal, and the semilocal search for the defect's structures."]}}